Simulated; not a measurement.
{"formula": "Sr3Cu2TaO9", "space_group": "P-3m1", "property": "magnetic moments under pressure", "method": {"name": "r²SCAN, from cells of slightly less and more volume with the shape and atoms relaxed, at 0 K", "program": "dft", "known_error": "In our tests of r²SCAN on three strongly magnetic metals, the net moment's fall with pressure was within 12% of the measured one in two of them, but three times too small in YFe₂, and in 29 crystals whose d ln m/d ln V was 1 or more, another meta-GGA found no magnetic order in half, and typically differed by a factor of two in the rest."}, "notes": ["The values leave out spin–orbit coupling.", "The remaining notes are on the crystal's structure and ground state.", "Without a U, r²SCAN can turn an insulating oxide or halide with moments into a metal.", "r²SCAN can give a metal moments that are too large, or that the real one lacks, and can choose the wrong order."], "values": {"log_moment_slope_with_log_volume": 4.89, "hydrostatic_bulk_modulus_GPa": 156}, "structure": {"cell": {"a": 5.504, "c": 6.756}, "sites": [["Sr", "1a", 0, 0, 0], ["Sr", "2d", "1/3", "2/3", 0.3143], ["Cu", "2d", "1/3", "2/3", 0.8376], ["Ta", "1b", 0, 0, 0.5], ["O", "3e", 0.5, 0, 0], ["O", "6i", 0.1674, 0.8326, 0.6686]], "relaxed_in": "r²SCAN", "starting_structure": "a calculated one from the Alexandria database"}, "ground_state": {"method": "r²SCAN", "program": "dft", "energy_above_hull_meV_per_atom": 73, "magnetic_order": "antiferromagnetic"}, "notes_on_the_results": {"notes": ["With 2% less and more volume (steps of 0.02 in ln V), and the shape and atoms relaxed, in the same magnetic order, the pressure changes by +3.29 and −2.95 GPa, which is a bulk modulus of 156 GPa. Each 1% of volume changes a by 0.33% and c by 0.33%.", "The integral of the spin density's size, which is 0.08 μB per atom, changes by −9.21% when squeezed and by +10.36% when stretched, so d ln m/d ln V is 4.89."]}, "run_times": {"this_property": ["r²SCAN relaxation in a fixed cell, 5 runs (30 atoms, 243 k-points, spin-polarised): from 28 s (1 step) to 1.8 min (5 steps) on 16 vCPUs (Intel Xeon), summing to 5.8 min."]}}